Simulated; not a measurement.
{"formula": "LaPdGaN", "space_group": "P4/nmm", "property": "orbital make-up of the electronic states", "method": {"name": "r²SCAN, with Löwdin's projections of the states", "program": "our DFT code", "known_error": "In our tests on 61 crystals, our DFT code and VASP agreed within 0.05 eV on a centre and 1 point on a share nine times in ten, but another choice of orbitals often changes a share by 10 to 60% of itself, and typically moves a centre by 0.1 eV, or by 0.3 for an early metal's d and 0.7 for a metal's p."}, "notes": ["Our DFT code projects the states on free atoms' orbitals, made orthogonal by Löwdin's method, and our own script averages over energy, so counts and shares are approximate.", "A shell's centre is the mean energy of the middle 80% of its filled states, over all its element's atoms, and its marks are the means around their 10% and 90% points. Its count includes its share of the bonds, so a formally empty shell has one too.", "What a shell has below the lowest energy that is counted, as in the 2s bands of N, O and F, is left out, so its count can be short.", "Energies are from the Fermi level, and states are counted down to −12 eV, or −17 for Ga 4s. A shell may have gaps between its marks, so its centre is a mean and needn't be a level. Weight in a distant band can pull a mark far out, and the centre too.", "Densities of states are of both spins, and are converged to about 5%, except beside narrow peaks and in dips. Those at the Fermi level are averaged over about 0.1 eV, so beside a steep edge they take in its tail.", "The rest of the states lies in shells that aren't named, such as most elements' outer s, or in no orbital, as between the atoms. Most metals' empty p shells aren't projected on, so their neighbours' counts and shares take in part of that weight.", "The d shell of La is wide enough to take in part of the neighbours' states, so its weight in the filled states and at the Fermi level can be too high.", "The f shell of La is empty in the free atom, so its count is mixed in from other states, and its weight in the filled states and at the Fermi level depends much on the projection."], "structure": {"origin_choice": 2, "cell": {"a": 3.931, "c": 9.102}, "sites": [["La", "2c", 0.25, 0.25, 0.3588], ["Pd", "2a", 0.75, 0.25, 0], ["Ga", "2c", 0.25, 0.25, 0.8321], ["N", "2c", 0.25, 0.25, 0.6178]], "relaxed_in": "r²SCAN", "starting_structure": "a calculated one from the Alexandria database"}, "values": {"filled_shells": {"La 5d": {"electrons_per_atom": 1.6, "centre_eV": -3.02, "lower_mark_eV": -5.5, "upper_mark_eV": -0.5}, "La 4f": {"electrons_per_atom": 0.2, "centre_eV": -2.43, "lower_mark_eV": -4.5, "upper_mark_eV": -0.3}, "Pd 4d": {"electrons_per_atom": 9.2, "centre_eV": -3.32, "lower_mark_eV": -5.0, "upper_mark_eV": -1.8}, "Ga 4s": {"electrons_per_atom": 1.1, "centre_eV": -6.53, "lower_mark_eV": -9.8, "upper_mark_eV": -1.2}, "Ga 4p": {"electrons_per_atom": 1.8, "centre_eV": -3.19, "lower_mark_eV": -5.6, "upper_mark_eV": -0.5}, "N 2p": {"electrons_per_atom": 4.0, "centre_eV": -3.24, "lower_mark_eV": -4.8, "upper_mark_eV": -2.0}}, "states_at_the_fermi_level_per_eV_per_atom": 0.31, "mean_states_per_eV_per_atom_in_ranges_from_the_fermi_level": {"−1.5 to 0 eV": 0.3, "−0.3 to 0 eV": 0.36, "0 to 0.3 eV": 0.27, "0 to 1.5 eV": 0.36}, "shares_at_the_fermi_level_percent": {"La 5d": 29, "Ga 4p": 26, "Pd 4d": 17, "N 2p": 10, "Ga 4s": 6, "La 4f": 5, "the rest": 7}, "states_at_the_fermi_level_per_eV_per_atom_of_its_element": {"La 5d": 0.35, "La 4f": 0.062, "Pd 4d": 0.2, "Ga 4s": 0.077, "Ga 4p": 0.32, "N 2p": 0.13}}, "ground_state": {"method": "r²SCAN", "program": "our DFT code", "energy_above_hull_meV_per_atom": 25, "magnetic_order": "none"}, "notes_on_the_results": {"notes": ["Within 1.5 eV of the Fermi level the density of states, per eV and atom and averaged over about 0.1 eV, is highest (0.47) at +1.20 eV. Within 1.5 eV of the Fermi level it is lowest (0.22) at −1.35 eV."]}, "run_times": {"this_property": ["Our DFT code, r²SCAN single point with density of states (8 atoms, 324 k-points, 2,312-point k-mesh for the density of states): 14 s on 16 vCPUs (AMD EPYC)."]}}